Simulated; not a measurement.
{"formula": "Rb2ScPaSe4", "space_group": "P2/m", "property": "altermagnetism and spin splitting", "method": {"name": "r²SCAN+rVV10", "program": "dft", "known_error": "Its classing of a given order agreed with a second analysis for all 137 antiferromagnets in our tests, so it is as sure as the calculated order and structure."}, "notes": ["These values belong to the calculated collinear order, which may well not be the real one, and another order would have others.", "The values leave out spin–orbit coupling.", "The remaining notes are on the crystal's structure and ground state.", "Few compounds of Pa have been made, so a missing competing phase is likelier than usual.", "A partly filled 5f shell has several states in r²SCAN, and a calculation can end in one that is up to 0.1 eV per atom above the lowest, with another gap and another ranking of the magnetic orders.", "The moments on protactinium are the spins alone, without the orbital moment, which opposes the spin and is usually as large or larger. The real moments on protactinium, and their order, may be quite different, or they may vanish.", "r²SCAN puts the filled 5f levels of protactinium too high and the empty ones too low, which can close a gap.", "r²SCAN+rVV10 can give a metal moments that are too large, or that the real one lacks, and can choose the wrong order."], "structure": {"cell": {"a": 7.13, "b": 4.068, "c": 8.305, "beta": 106.1}, "sites": [["Rb", "1a", 0, 0, 0], ["Rb", "1e", 0.5, 0.5, 0], ["Sc", "1f", 0, 0.5, 0.5], ["Pa", "1g", 0.5, 0, 0.5], ["Se", "2m", 0.2201, 0, 0.6923], ["Se", "2n", 0.2528, 0.5, 0.2981]], "relaxed_in": "r²SCAN+rVV10", "starting_structure": "a calculated one from the Alexandria database"}, "values": {"is_altermagnet": false, "largest_spin_moment_within_a_sphere_μB": 1.18}, "ground_state": {"method": "r²SCAN+rVV10", "program": "dft", "energy_above_hull_meV_per_atom": 32, "magnetic_order": "antiferromagnetic"}, "notes_on_the_results": {"notes": ["In the calculated order, spins are parallel out to 8.21 Å, and opposed in all of the Pa–Pa pairs at 8.30 Å and in all at 9.25 Å. The real crystal's pattern can be another.", "It isn't an altermagnet, since a translation takes one spin's atoms to the other's, which makes the two spins' bands the same at every k-point. None of the orders that were searched is one.", "The remaining notes are on the crystal's structure and ground state.", "Spin–orbit coupling takes the ground state's density of states at the Fermi level from 0.38 to 0.46 per eV per atom."]}}